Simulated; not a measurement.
{"material": "Ag(001) on Ga₂O₃(11−20) (corundum structure)", "family": "metal films on oxides and halides", "design": {"metal": "Ag(001)", "substrate": "alpha-Ga2O3(11-20)"}, "interface": "Ag(001) on Ga₂O₃(11−20) (corundum structure)", "metal_structure": "fcc", "model": "A clean film on a clean face, at 0 K. It is strained to a common cell with at least six of its atoms to a layer, and never to a smaller one or a multiple of that, even where the two lattices match, so it usually meets the face at many different sites. The work of adhesion is the work to part them, or twice the metal's surface energy if that is less. The contact angle follows from it by the Young–Dupré equation.", "method": "r²SCAN+rVV10 with PAW at 450 eV, in the DFT code. The learned potential PET-MAD searched for the face's reconstruction and the film's placing, and DFT relaxed the lowest that it found, with the ceramic's lower half held and the film's outer layers rigid. There is no dipole correction. Each material's crystal and surface energy, and an insulator's band edges, were calculated once beforehand, and aren't among this design's timed runs.", "check_against_measurements": {"summary": "The work of adhesion was compared with published wetting, mostly read at second hand (Harding 1970, Ogino 1973, Li 1992, Gladkikh 2015, and others). Nearly all is of liquid drops, whose works were divided by 0.78, the median ratio of the liquids' measured tensions to the calculated surface energies. On 46 pairs, changes were 0.73 J/m² off, against 0.84 for predicting none, but changes of substrate alone were no better than predicting none, and Fe, Co and Ni on silica came out about 1 J/m² too low. So the least change is supported only for a change of metal. A single contact angle, fitted to all pairs, does better, at 0.60. Pairs that reacted in the laboratory were left out, though some are allowed here, such as Ti on MgO. The angle was not scored, and the height and the barrier are unchecked. Three pairs that were found later, on Y₂O₃ and BaTiO₃, were missed by 0.4 to 0.6 J/m², and leave those figures nearly as they are. Only 16 of the listed crystals were compared, so the rest are unchecked, as are films of Sb, Bi and compounds.", "properties": {"work of adhesion": {"bar": "missed, with an error in a change of 0.73 J/m² where at most 0.45 was allowed, and 73% of signs right where 80% were needed", "least_change_taken_as_resolved": "0.8 J/m²"}}, "failed": {"a work of adhesion's change between two substrates": "an error in a change of 0.68 J/m², against a bar of 0.45 and 0.60 for predicting no change"}}, "warnings": ["A barrier below about 1 eV may be no barrier at all, since r²SCAN's Fermi level stops near its own conduction edge, which lies up to 0.8 eV below HSE06's."], "work_of_adhesion_J_per_m2": 1.07, "work_to_part_J_per_m2": 1.07, "work_to_part_before_sides_relax_J_per_m2": 1.67, "work_to_part_by_PET_MAD_J_per_m2": 0.74, "given_back_as_sides_relax_J_per_m2": {"film": 0.03, "ceramic": 0.57}, "contact_angle_degrees": 100, "metal_surface_energy_J_per_m2": 1.29, "ceramic_surface_energy_mean_of_both_faces_J_per_m2": 1.89, "first_layer_above_highest_ceramic_atom_angstrom": 1.93, "first_layer_to_nearest_ceramic_atom": {"Ag–O": {"least_angstrom": 2.28, "mean_angstrom": 2.5, "film_atoms": 9, "film_atoms_near_the_least": 7, "near_means_within_angstrom": 0.35}, "Ag–Ga": {"least_angstrom": 2.58, "mean_angstrom": 3.2, "film_atoms": 9, "film_atoms_near_the_least": 2, "near_means_within_angstrom": 0.35}}, "in_the_top_angstrom_of_a_cell_of_the_bare_face": "3 O and 4 Ga", "area_angstrom2": 77.0, "film_principal_strains": [0.0335, -0.0034], "angle_as_laid_between_film_shortest_in_plane_bond_and_face_shortest_repeat_degrees": 32.7, "k_mesh": [3, 3, 1], "electron_barrier_with_HSE06_edges_eV": 0.79, "ceramic_HSE06_gap_on_its_mesh_eV": 4.76, "barrier_range_over_the_middle_atoms_eV": 0.71, "barrier_definition": "The bulk's HSE06 conduction edge, lined up on the electrostatic potential at the slab's middle atoms, less the slab's r²SCAN+rVV10 Fermi level. The range is the span of those atoms' line-ups. That span is between single sites of a thin, relaxed slab, and isn't the mean's error. In 173 test designs the innermost atoms alone moved the mean by at most about 0.25 eV.", "bulk_HSE06_and_r2SCAN_edges_seconds_on_16_CPUs": 32, "structure_relaxed_by_PET_MAD": {"cell_angstrom": [[-6.801, 5.29, 0.0], [-7.752, -5.29, 0.0], [0.0, 0.0, 28.582]], "elements": ["O", "O", "O", "O", "O", "O", "Ga", "Ga", "Ga", "Ga", "Ga", "Ga", "Ga", "Ga", "O", "O", "O", "O", "O", "O", "O", "O", "O", "O", "O", "O", "Ga", "Ga", "Ga", "Ga", "Ga", "Ga", "Ga", "Ga", "O", "O", "O", "O", "O", "O", "O", "O", "O", "O", "O", "O", "Ga", "Ga", "Ga", "Ga", "Ga", "Ga", "Ga", "Ga", "O", "O", "O", "O", "O", "O", "O", "O", "O", "O", "O", "O", "Ga", "Ga", "Ga", "Ga", "Ga", "Ga", "Ga", "Ga", "O", "O", "O", "O", "O", "O", "Ag", "Ag", "Ag", "Ag", "Ag", "Ag", "Ag", "Ag", "Ag", "Ag", "Ag", "Ag", "Ag", "Ag", "Ag", "Ag", "Ag", "Ag", "Ag", "Ag", "Ag", "Ag", "Ag", "Ag", "Ag", "Ag", "Ag", "Ag", "Ag", "Ag", "Ag", "Ag", "Ag", "Ag", "Ag", "Ag"], "positions_angstrom": [[-2.686, 0.122, 5.504], [-9.963, 0.122, 5.504], [-4.162, 2.652, 5.604], [-4.638, -2.638, 5.604], [-6.798, 3.568, 5.5], [-7.274, -1.722, 5.5], [-2.669, 1.766, 6.456], [-9.946, 1.766, 6.456], [-8.388, -0.619, 6.34], [-1.111, -0.619, 6.34], [-11.469, -0.894, 6.15], [-4.193, -0.894, 6.15], [-6.005, 2.159, 6.355], [-6.481, -3.13, 6.355], [-10.149, -1.77, 7.215], [-2.872, -1.77, 7.215], [-8.414, -3.926, 6.819], [-7.938, 1.364, 6.819], [-5.316, 0.319, 6.999], [-12.593, 0.319, 6.999], [-5.347, 2.706, 8.026], [-5.823, -2.584, 8.026], [-8.029, -0.769, 8.222], [-7.554, 4.52, 8.222], [-2.886, 0.899, 8.183], [-10.162, 0.899, 8.183], [-5.84, 4.209, 8.942], [-6.316, -1.08, 8.942], [-4.634, 1.17, 8.854], [-11.911, 1.17, 8.854], [-8.69, -4.136, 8.789], [-8.215, 1.153, 8.789], [-9.929, -1.094, 8.963], [-2.652, -1.094, 8.963], [-11.702, -0.803, 9.644], [-4.425, -0.803, 9.644], [-6.49, 0.803, 9.644], [-6.966, -4.486, 9.644], [-9.334, -2.645, 9.865], [-8.858, 2.645, 9.865], [-1.814, -0.03, 10.423], [-9.103, -0.01, 10.524], [-4.208, 1.851, 10.693], [-11.474, 1.88, 10.716], [-6.243, 3.404, 10.7], [-6.707, -1.823, 10.744], [-2.417, 1.519, 11.285], [-9.728, 1.539, 11.442], [-8.46, -1.513, 11.495], [-7.975, 3.756, 11.409], [-12.147, -1.512, 11.38], [-4.842, -1.483, 11.418], [-6.083, 1.527, 11.409], [-6.532, -3.748, 11.353], [-10.429, -1.744, 12.145], [-3.122, -1.808, 12.168], [-8.271, -3.437, 12.043], [-7.832, 1.797, 12.192], [-5.541, 0.021, 12.354], [-12.769, 0.042, 12.257], [-5.192, 2.798, 13.21], [-5.615, -2.445, 13.366], [-8.222, -1.3, 13.478], [-7.61, 4.301, 13.165], [-2.643, 0.905, 13.072], [-10.009, 0.945, 13.42], [-13.642, -0.597, 13.785], [-6.244, -0.732, 13.942], [-4.034, 1.672, 14.083], [-11.689, 1.681, 14.687], [-8.674, -3.267, 13.873], [-8.283, 1.654, 14.026], [-10.317, -0.884, 13.832], [-2.687, -0.897, 13.8], [-11.936, -0.299, 14.724], [-4.287, -0.096, 14.74], [-7.023, 0.672, 14.937], [-7.526, -4.356, 14.762], [-10.246, -2.551, 14.805], [-9.064, 3.015, 14.994], [-10.239, 1.358, 16.973], [-12.47, 3.03, 16.912], [-14.335, 0.76, 17.016], [-16.061, -1.561, 17.008], [-14.753, 4.831, 16.95], [-16.579, 2.524, 17.074], [-18.394, 0.136, 17.016], [-12.1, -1.068, 16.964], [-20.65, 1.907, 16.916], [-8.166, 1.613, 18.965], [-10.424, 3.389, 19.009], [-12.279, 1.014, 19.016], [-14.092, -1.329, 18.975], [-12.704, 5.123, 18.964], [-14.517, 2.822, 18.98], [-16.362, 0.445, 19.003], [-16.794, 4.593, 18.968], [-18.653, 2.204, 18.981], [-10.22, 1.326, 21.044], [-12.487, 3.089, 21.044], [-14.315, 0.738, 21.044], [-16.143, -1.613, 21.044], [-14.754, 4.852, 21.044], [-16.582, 2.501, 21.044], [-18.41, 0.15, 21.044], [-12.048, -1.025, 21.044], [-20.678, 1.913, 21.044], [-8.172, 1.62, 23.082], [-10.439, 3.383, 23.082], [-12.267, 1.032, 23.082], [-14.096, -1.319, 23.082], [-12.706, 5.146, 23.082], [-14.534, 2.795, 23.082], [-16.363, 0.444, 23.082], [-16.801, 4.558, 23.082], [-18.63, 2.207, 23.082]]}, "structure_relaxed_by_DFT": {"cell_angstrom": [[-6.801, 5.29, 0.0], [-7.752, -5.29, 0.0], [0.0, 0.0, 28.582]], "elements": ["O", "O", "O", "O", "O", "O", "Ga", "Ga", "Ga", "Ga", "Ga", "Ga", "Ga", "Ga", "O", "O", "O", "O", "O", "O", "O", "O", "O", "O", "O", "O", "Ga", "Ga", "Ga", "Ga", "Ga", "Ga", "Ga", "Ga", "O", "O", "O", "O", "O", "O", "O", "O", "O", "O", "O", "O", "Ga", "Ga", "Ga", "Ga", "Ga", "Ga", "Ga", "Ga", "O", "O", "O", "O", "O", "O", "O", "O", "O", "O", "O", "O", "Ga", "Ga", "Ga", "Ga", "Ga", "Ga", "Ga", "Ga", "O", "O", "O", "O", "O", "O", "Ag", "Ag", "Ag", "Ag", "Ag", "Ag", "Ag", "Ag", "Ag", "Ag", "Ag", "Ag", "Ag", "Ag", "Ag", "Ag", "Ag", "Ag", "Ag", "Ag", "Ag", "Ag", "Ag", "Ag", "Ag", "Ag", "Ag", "Ag", "Ag", "Ag", "Ag", "Ag", "Ag", "Ag", "Ag", "Ag"], "positions_angstrom": [[-2.686, 0.122, 5.504], [-9.963, 0.122, 5.504], [-4.162, 2.652, 5.604], [-4.638, -2.638, 5.604], [-6.798, 3.568, 5.5], [-7.274, -1.722, 5.5], [-2.669, 1.766, 6.456], [-9.946, 1.766, 6.456], [-8.388, -0.619, 6.34], [-1.111, -0.619, 6.34], [-11.469, -0.894, 6.15], [-4.193, -0.894, 6.15], [-6.005, 2.159, 6.355], [-6.481, -3.13, 6.355], [-10.149, -1.77, 7.215], [-2.872, -1.77, 7.215], [-8.414, -3.926, 6.819], [-7.938, 1.364, 6.819], [-5.316, 0.319, 6.999], [-12.593, 0.319, 6.999], [-5.347, 2.706, 8.026], [-5.823, -2.584, 8.026], [-8.029, -0.769, 8.222], [-7.554, 4.52, 8.222], [-2.886, 0.899, 8.183], [-10.162, 0.899, 8.183], [-5.84, 4.209, 8.942], [-6.316, -1.08, 8.942], [-4.634, 1.17, 8.854], [-11.911, 1.17, 8.854], [-8.69, -4.136, 8.789], [-8.215, 1.153, 8.789], [-9.929, -1.094, 8.963], [-2.652, -1.094, 8.963], [-11.702, -0.803, 9.644], [-4.425, -0.803, 9.644], [-6.49, 0.803, 9.644], [-6.966, -4.486, 9.644], [-9.334, -2.645, 9.865], [-8.858, 2.645, 9.865], [-1.816, -0.032, 10.411], [-9.089, -0.012, 10.475], [-4.2, 1.84, 10.67], [-11.467, 1.863, 10.673], [-6.242, 3.406, 10.67], [-6.72, -1.832, 10.69], [-2.417, 1.505, 11.309], [-9.73, 1.515, 11.435], [-8.452, -1.515, 11.479], [-7.972, 3.751, 11.419], [-12.139, -1.532, 11.362], [-4.856, -1.51, 11.42], [-6.068, 1.529, 11.419], [-6.512, -3.731, 11.397], [-10.421, -1.756, 12.11], [-3.119, -1.805, 12.134], [-8.293, -3.455, 12.005], [-7.802, 1.843, 12.148], [-5.565, 0.0, 12.314], [-12.793, 0.001, 12.222], [-5.173, 2.759, 13.154], [-5.682, -2.504, 13.16], [-8.195, -1.329, 13.44], [-7.629, 4.308, 13.186], [-2.648, 0.9, 13.108], [-9.908, 0.873, 13.256], [-13.636, -0.706, 13.738], [-6.248, -0.754, 13.913], [-4.05, 1.659, 14.156], [-12.293, 1.694, 14.744], [-8.707, -3.254, 13.832], [-8.306, 1.621, 13.975], [-10.339, -0.846, 13.791], [-2.74, -0.946, 13.797], [-11.957, -0.266, 14.669], [-4.346, -0.174, 14.664], [-7.024, 0.68, 14.875], [-7.402, -4.281, 14.63], [-10.247, -2.506, 14.759], [-9.114, 2.948, 14.96], [-10.307, 1.474, 16.8], [-12.541, 3.195, 16.827], [-14.385, 0.82, 16.982], [-16.079, -1.487, 16.919], [-14.826, 4.934, 16.845], [-16.595, 2.601, 17.032], [-18.402, 0.236, 16.947], [-12.108, -0.992, 16.924], [-20.615, 2.013, 16.756], [-8.2, 1.701, 18.841], [-10.467, 3.464, 18.888], [-12.285, 1.13, 18.889], [-14.121, -1.263, 18.88], [-12.747, 5.223, 18.852], [-14.541, 2.928, 18.889], [-16.394, 0.511, 18.912], [-16.819, 4.72, 18.853], [-18.69, 2.28, 18.888], [-10.248, 1.415, 20.892], [-12.515, 3.179, 20.892], [-14.343, 0.828, 20.892], [-16.172, -1.523, 20.892], [-14.782, 4.942, 20.892], [-16.61, 2.591, 20.892], [-18.439, 0.24, 20.892], [-12.076, -0.936, 20.892], [-20.706, 2.003, 20.892], [-8.2, 1.709, 22.929], [-10.467, 3.472, 22.929], [-12.296, 1.122, 22.929], [-14.124, -1.229, 22.929], [-12.734, 5.236, 22.929], [-14.563, 2.885, 22.929], [-16.391, 0.534, 22.929], [-16.83, 4.648, 22.929], [-18.658, 2.297, 22.929]]}, "notes_on_the_results": {"warnings": ["Relaxed from where they part, the two sides would give 1.16 J/m². The work to part is less, since a side lies lower when it's relaxed as it was first made."]}, "run_times": ["search of a film's placings with PET-MAD (116 atoms): 91 s on 16 vCPUs (AMD EPYC).", "r²SCAN+rVV10 relaxation of a slab, 5 runs (36 to 116 atoms): 61 to 930 s each on 16 vCPUs (AMD EPYC, Intel Xeon).", "r²SCAN+rVV10 levels of a slab (116 atoms): 79 s on 16 vCPUs (AMD EPYC)."]}